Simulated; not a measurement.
{"formula": "MnGaNbO6", "space_group": "P4_2nm", "property": "electric field gradients and quadrupole couplings", "method": {"name": "r²SCAN+U (U = 1.7 eV on Mn)", "program": "dft", "known_error": "In our tests on 74 crystals, none a known magnet or with a U, 83 quadrupole couplings lay typically 10% from the measured ones, but small ones can be far off, and in four salts with nearly degenerate d orbitals Fe's Mössbauer splittings were mostly 1.6 to 3 times too large."}, "notes": ["The gradients are for atoms at rest. Vzz is the tensor's principal value of largest size. A coupling is the size of eQVzz/h, for the isotope's tabulated quadrupole moment Q (Stone, IAEA, INDC(NDS)-0833, 2021). A site's number counts its element's sites in the structure's order.", "The gradients are those of the magnetic state, whose order, uneven filling of the orbitals or slight distortion can give a site a gradient or an asymmetry that the structure's symmetry forbids. Where it makes a site's atoms differ, the largest is given. An NQR line leaves out the hyperfine field of that order, which would split it.", "The remaining notes are on the crystal's structure and ground state.", "In our tests on oxides, the gap in r²SCAN with a U missed measured ones by 0.5 eV on average, and was about as often too wide as too narrow.", "r²SCAN+U can choose the wrong magnetic order, or give one to a crystal that really has none."], "caution": "Some of these results are doubtful; see the notes after them.", "values": {"sites": {"Mn": {"Vzz_1e21_V_per_m2": -0.7, "asymmetry": 0.63, "isotope": "55Mn", "quadrupole_coupling_size_MHz": 5.56, "highest_NQR_line_MHz": 1.56}, "Ga": {"Vzz_1e21_V_per_m2": -1.67, "asymmetry": 0.06, "Vzz_axis": "along c", "isotope": "69Ga", "quadrupole_coupling_size_MHz": 6.91, "highest_NQR_line_MHz": 3.46}, "Nb": {"Vzz_1e21_V_per_m2": -4.35, "asymmetry": 0.99, "isotope": "93Nb", "quadrupole_coupling_size_MHz": 33.6, "highest_NQR_line_MHz": 5.13}, "O1": {"Vzz_1e21_V_per_m2": -7.02, "asymmetry": 0.72, "isotope": "17O", "quadrupole_coupling_size_MHz": 4.35, "highest_NQR_line_MHz": 1.2}, "O2": {"Vzz_1e21_V_per_m2": 7.48, "asymmetry": 0.66, "isotope": "17O", "quadrupole_coupling_size_MHz": 4.63, "highest_NQR_line_MHz": 1.3}, "O3": {"Vzz_1e21_V_per_m2": 7.78, "asymmetry": 0.71, "isotope": "17O", "quadrupole_coupling_size_MHz": 4.82, "highest_NQR_line_MHz": 1.34}}}, "structure": {"cell": {"a": 4.569, "c": 8.895}, "sites": [["Mn", "2a", 0, 0, 0], ["Ga", "2a", 0, 0, 0.3318], ["Nb", "2a", 0, 0, 0.665], ["O", "4c", 0.1907, 0.1907, 0.1615], ["O", "4c", 0.1932, 0.1932, 0.8375], ["O", "4c", 0.2046, 0.2046, 0.5011]], "relaxed_in": "r²SCAN+U (U = 1.7 eV on Mn)", "starting_structure": "a calculated one from the Alexandria database"}, "ground_state": {"method": "r²SCAN+U", "program": "dft", "energy_above_hull_meV_per_atom": 33, "magnetic_order": "antiferromagnetic"}, "notes_on_the_results": {"notes": ["By Löwdin's projections, Ga's p orbital along the axis of Vzz holds 0.45 electrons, and the two across it 0.43 each on average. These counts move charge from anions to cations, so they compare only between sites with like neighbours, and to about 0.03 electron. In our tests an imbalance of under 0.2 electron followed the gradient poorly.", "Where the asymmetry is near 1, Vzz's sign and axis say little."]}, "run_times": {"this_property": ["r²SCAN+U single point with electric field gradients (36 atoms, 128 k-points, spin-polarised): 35 s on 16 vCPUs (AMD EPYC).", "r²SCAN+U single point (36 atoms, 128 k-points, spin-polarised): 40 s on 16 vCPUs (AMD EPYC).", "Together these used 20 vCPU-minutes."]}}